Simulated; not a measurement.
{"formula": "Sr2TaVO6", "space_group": "P2_1/c", "property": "magnetic ground state among collinear orders", "method": {"name": "r²SCAN+U (U = 1 eV on V)", "program": "dft", "known_error": "On oxides and halides with a U in our tests, it told rightly whether a magnet has a net moment or is an antiferromagnet in 158 of 184, missed measured ordered moments by 0.3 μB on average, and gave an order to 10 of 11 that really have none. Its competing phases and elements may have used any of our builds. Put on one zero, their energies agreed within 0.13 meV per atom in nine of ten, but about one magnetic run in fifty ended in another state."}, "notes": ["The moments are spins alone, and a site's is that within a sphere whose radius is about 0.4 of its atom's shortest bond.", "The values with spin–orbit coupling rest on a further run, with no atom moved and the spins started along c. All the others leave it out.", "The crystal's structure is within 0.1 Å of space group C2/m.", "In our tests on oxides, the gap in r²SCAN with a U missed measured ones by 0.5 eV on average, and was about as often too wide as too narrow."], "caution": "Some of these results are doubtful; see the notes after them.", "values": {"magnetic_order": "antiferromagnetic", "kind_of_order_is_decided_in_this_method": true, "net_moment_μB_per_formula_unit": 0.0, "site_moments_μB": {"V": [1.47, -1.47]}, "with_spin_orbit": {"sizes_of_spin_moments_μB": {"V": 1.47}}, "without_it_on_the_same_k_points": {"sizes_of_spin_moments_μB": {"V": 1.47}}, "list_of_orders": [{"order": "an order that has the ground state's share of opposed spins among its nearest pairs (spins opposed in half of the V–V pairs at 5.59 Å, all at 5.62 Å and all at 5.65 Å)", "energy_meV_per_magnetic_atom": -8.9}, {"order": "spins opposed in half of the V–V pairs at 5.59 Å, none at 5.62 Å and all at 5.65 Å", "energy_meV_per_magnetic_atom": -6.2}, {"order": "spins opposed in half of the V–V pairs at 5.59 Å, all at 5.62 Å and none at 5.65 Å", "energy_meV_per_magnetic_atom": -5.1}, {"order": "parallel spins", "energy_meV_per_magnetic_atom": 0}, {"order": "spins opposed in all of the V–V pairs at 5.59 Å, none at 5.62 Å and none at 5.65 Å", "energy_meV_per_magnetic_atom": 13.9}]}, "structure": {"cell": {"a": 5.646, "b": 5.62, "c": 9.67, "beta": 125.68}, "sites": [["Sr", "4e", 0.2483, 0.0015, 0.7503], ["Ta", "2a", 0, 0, 0], ["V", "2d", 0.5, 0, 0.5], ["O", "4e", 0.2188, 0.2524, 0.4762], ["O", "4e", 0.2292, 0.7483, 0.4773], ["O", "4e", 0.2949, 0.0009, 0.2504]], "relaxed_in": "r²SCAN+U (U = 1 eV on V)", "starting_structure": "a calculated one from the Alexandria database"}, "ground_state": {"method": "r²SCAN+U", "program": "dft", "energy_above_hull_meV_per_atom": 0}, "notes_on_the_results": {"notes": ["By their coarse meshes of k-points, the list's energies can be several meV off.", "Spins are opposed in half of the V–V pairs at 5.59 Å and in all at 5.62 Å. The spins form (110) layers 1.8 Å apart, two up and two down.", "This is the lowest state found from nine collinear starts and from another calculation's result. The list's distances and energies, per V, are from rougher runs with fewer k-points, on the structure relaxed from parallel spins. With the two compared states relaxed and with the full k-points, this state lies 12.3 meV per V below parallel spins. The list leaves out further states.", "The electrons with a U may settle in several states, and this is the lowest that a search found in this cell.", "The search for the ground state also went on from the structure and moments of another calculation of this crystal, which had ended lower than its usual starts, and whose times aren't counted here."]}}